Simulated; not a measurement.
{"formula": "Ca2CrN3", "space_group": "P-1", "property": "effective masses", "method": {"name": "r²SCAN without spin–orbit coupling or phonons, as the bare bands' conductivity masses, averaged over each edge's carriers at 300 K", "program": "The DFT code and BoltzTraP2 26.3.1", "known_error": "We have no test on the edges of a gap that may lie between d levels, whose masses depend strongly on the functional."}, "notes": ["A carrier's mass is the harmonic mean over directions.", "The distance to the next band is the least at one k-point, among the states within 0.1 eV of the edge.", "Coordinates of k are in the reciprocal axes of the conventional cell."], "caution": "Some of these results are doubtful; see the notes after them.", "structure": {"cell": {"a": 5.528, "b": 5.698, "c": 6.299, "alpha": 72.66, "beta": 67.86, "gamma": 63.79}, "sites": [["Ca", "2i", 0.0883, 0.186, 0.1749], ["Ca", "2i", 0.3436, 0.5522, 0.301], ["Cr", "2i", 0.3546, 0.0592, 0.6885], ["N", "2i", 0.1083, 0.3658, 0.7456], ["N", "2i", 0.3093, 0.9001, 0.4922], ["N", "2i", 0.406, 0.8289, 0.9248]], "relaxed_in": "r²SCAN", "starting_structure": "a measured one from the Crystallography Open Database"}, "values": {"electron_mass_mₑ": 1.8, "electron_masses_by_direction_mₑ": {"at 35° from the normal to the ab plane": 1.0, "at 24° from a": 2.2, "at 35° from the normal to the ac plane": 4.2}, "electron_density_of_states_mass_mₑ": 3.1, "effective_density_of_conduction_states_at_300_K_per_cm3": 1.4e+20, "conduction_bottom_at": "near k = (0.09, −0.2, 0.2)", "distance_to_the_next_conduction_band_eV": 0.49, "hole_mass_mₑ": 3.0, "hole_masses_by_direction_mₑ": {"at 45° from the normal to the ab plane": 1.9, "at 24° from the normal to the bc plane": 4.0, "at 23° from c": 4.1}, "hole_density_of_states_mass_mₑ": 4.2, "effective_density_of_valence_states_at_300_K_per_cm3": 2.2e+20, "valence_top_at": "near k = (0.13, 0.43, −0.09)", "distance_to_the_next_valence_band_eV": 1.08}, "ground_state": {"method": "r²SCAN", "program": "dft", "energy_above_hull_meV_per_atom": 0, "magnetic_order": "none"}, "notes_on_the_results": {"notes": ["The gap of these bands, 1.02 eV, is well under HSE06's with spin–orbit coupling, 2.04, but HSE06 can overstate the gaps of such compounds, so either may be the nearer.", "The remaining notes are on the crystal's structure and ground state.", "At its size, the gap in r²SCAN is typically 20 to 40% too narrow, by our tests, and can be under half the real one."]}, "run_times": {"this_property": ["r²SCAN single point with band energies, 5 runs (12 atoms, 60 k-points): from 9 s (bands at 170 k-points) to 12 s (bands at 320 k-points) on 16 vCPUs, summing to 54 s.", "r²SCAN single point with band energies (12 atoms, 60 k-points, bands at 2 k-points): 5 s on 4 vCPUs (AMD EPYC).", "BoltzTraP2, band interpolation and Boltzmann transport (12 atoms, 3 bands, 686 irreducible k-points): 10 s on 4 vCPUs (Intel Xeon).", "Together these used 15 vCPU-minutes."]}}